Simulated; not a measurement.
{"formula": "SrAg2TiS4", "space_group": "I222", "property": "dielectric response", "method": {"name": "r²SCAN perturbation theory, at 0 K", "program": "dft", "known_error": "In our tests against measurements, in r²SCAN, electronic permittivities over 5, in transition metals' compounds, were typically 16% too high (12 crystals), and static ones under 20 in those compounds were 13% off (10, mostly measured at room temperature)."}, "notes": ["In our tests on crystals that have gaps under 1.5 eV and no Pb or Bi, the electronic permittivity was up to 40% off.", "The indices and the reflectance, at normal incidence, hold well below the gap and above the vibrations, and the polarisability is by Clausius and Mossotti's relation. A single permittivity is a mean over directions, and the single index and the reflectance follow from the mean electronic permittivity. The principal indices are listed lowest first, and the birefringence is their spread.", "Tensors have x along a and y in the plane of a and b, and a Born tensor is that of the atom at its site's listed position, with a row for each direction of the field.", "The listed frequencies are harmonic, at Γ and transverse, with each degenerate set given once. Stability away from Γ wasn't calculated.", "The static permittivity is for a cell that keeps its shape, so it leaves out any part from a piezoelectric strain.", "The remaining notes are on the crystal's structure and ground state.", "r²SCAN puts Cu's and Ag's filled d levels too high, so such a compound's gap is typically 0.6 to 1.1 eV too narrow, and can close."], "caution": "Some of these results are doubtful; see the notes after them.", "structure": {"cell": {"a": 6.631, "b": 7.078, "c": 7.799}, "sites": [["Ag", "4i", 0, 0, 0.3118], ["Sr", "2b", 0.5, 0, 0], ["Ti", "2d", 0, 0.5, 0], ["S", "8k", 0.1899, 0.3065, 0.1687]], "relaxed_in": "r²SCAN", "starting_structure": "a calculated one from the Alexandria database"}, "values": {"static_permittivity": 16.9, "electronic_permittivity": 8.17, "ionic_permittivity": 8.75, "refractive_index": 2.86, "principal_refractive_indices": [2.794, 2.824, 2.952], "birefringence": 0.157, "reflectance_below_the_gap": 0.232, "electronic_polarisability_Å3_per_formula_unit": 30.8, "static_permittivity_tensor": [[15.0, 0, 0], [0, 17.9, 0], [0, 0, 17.8]], "electronic_permittivity_tensor": [[7.98, 0, 0], [0, 7.81, 0], [0, 0, 8.71]], "born_charges_e": [{"site": "Ag", "mean": 1.05, "tensor": [[1.13, 0.13, 0], [0.13, 1.25, 0], [0, 0, 0.76]]}, {"site": "Sr", "mean": 2.71, "tensor": [[2.35, 0, 0], [0, 2.78, 0], [0, 0, 3.01]]}, {"site": "Ti", "mean": 3.95, "tensor": [[3.63, 0, 0], [0, 3.25, 0], [0, 0, 4.97]]}, {"site": "S", "mean": -2.19, "tensor": [[-2.06, 0.96, -0.61], [0.81, -2.13, 0.84], [-0.85, 1.04, -2.37]]}], "infrared_active_frequencies_cm-1": [47, 50, 65, 67, 80, 98, 112, 122, 140, 142, 196, 252, 270, 277, 386, 398, 407], "permittivity_that_each_adds": [0.61, 0.08, 0.09, 1.13, 1.77, 0.99, 0.52, 1.61, 0.02, 0.02, 0.05, 0.0, 0.16, 0.09, 0.76, 0.45, 0.41], "other_optical_frequencies_cm-1": [72, 141, 217, 361], "highest_polar_longitudinal_frequency_cm-1": 440}, "ground_state": {"method": "r²SCAN", "program": "dft", "energy_above_hull_meV_per_atom": 17, "magnetic_order": "none"}, "notes_on_the_results": {"notes": ["The k-mesh may be coarse for the vibrations. It wasn't refined further, since a small error in their forces would change the static permittivity by under 4%.", "The least direct gap is only 0.37 eV in r²SCAN, whose gaps are usually too narrow, so the electronic permittivity and the figures that grow with it may be too large. In our tests r²SCAN's ε∞ was 7% above measurement in GaAs, but 29% in Cu₂O, whose band edge has d states.", "Of the 8.75 that the ions add to the mean permittivity, 1.77 comes from the vibration at 80 cm⁻¹ (kinetic energy 48% Ag, 33% Sr and 15% S), 1.61 from that at 122 cm⁻¹ (63% Sr and 30% S) and 1.13 from that at 67 cm⁻¹ (51% Sr, 31% Ag and 13% S). The lowest vibration that adds 0.1 or more is at 47 cm⁻¹ (55% Ag, 20% S and 19% Sr), and adds 0.61. The polar vibrations' mean frequency, weighted by what each adds and taken over inverse squares, is 88 cm⁻¹.", "The lowest optical vibration's kinetic energy is 55% Ag, 20% S and 19% Sr, and the highest one's 50% Ti and 50% S."]}, "run_times": {"this_property": ["r²SCAN DFPT Γ-point phonons, permittivity and Born charges with their ground state (8 atoms, 6×6×6 k-mesh, further k-points of its own for the field's response): 77 s on 16 vCPUs (AMD EPYC)."]}}